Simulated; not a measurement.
{"formula": "RbK2NpS4", "space_group": "P2/m", "property": "magnetic ground state among collinear orders", "method": {"name": "r²SCAN+rVV10", "program": "dft", "known_error": "On compounds of Ce, Yb and the actinides in our tests, it told rightly whether a magnet has a net moment or is an antiferromagnet in 29 of 41, and gave moments to 30 of 43 that have no magnetic order."}, "notes": ["The moments are spins alone, and a site's is that within a sphere whose radius is about 0.4 of its atom's shortest bond.", "A label such as S1 counts that element's sites, in the structure's order.", "The values with spin–orbit coupling rest on a further run, with no atom moved and the spins started along c. All the others leave it out. A small change in an actinide's spin doesn't show that the coupling matters little.", "A partly filled 5f shell has several states in r²SCAN, and a calculation can end in one that is up to 0.1 eV per atom above the lowest, with another gap and another ranking of the magnetic orders.", "The moments on neptunium are the spins alone, without the orbital moment, which opposes the spin and is usually as large or larger. The real moments on neptunium, and their order, may be quite different, or they may vanish.", "r²SCAN puts the filled 5f levels of neptunium too high and the empty ones too low, so the real gap may be much wider than r²SCAN's.", "With spin–orbit coupling a gap in r²SCAN+rVV10 is usually too narrow, so it needn't be nearer the real one than the gap without."], "caution": "Some of these results are doubtful; see the notes after them.", "values": {"magnetic_order": "antiferromagnetic", "kind_of_order_is_decided_in_this_method": true, "net_moment_μB_per_formula_unit": 0.0, "site_moments_μB": {"Np": [2.37, -2.37], "S1": [0.08, -0.08], "S2": [0.16, -0.16]}, "with_spin_orbit": {"sizes_of_spin_moments_μB": {"Np": 2.2, "S": 0.1}}, "without_it_on_the_same_k_points": {"sizes_of_spin_moments_μB": {"Np": 2.37, "S": 0.12}}}, "structure": {"cell": {"a": 7.559, "b": 4.175, "c": 7.873, "beta": 110.36}, "sites": [["Rb", "1a", 0, 0, 0], ["K", "1e", 0.5, 0.5, 0], ["K", "1g", 0.5, 0, 0.5], ["Np", "1f", 0, 0.5, 0.5], ["S", "2m", 0.2082, 0, 0.7027], ["S", "2n", 0.2032, 0.5, 0.3092]], "relaxed_in": "r²SCAN+rVV10", "starting_structure": "a calculated one from the Alexandria database"}, "ground_state": {"method": "r²SCAN+rVV10", "program": "dft", "energy_above_hull_meV_per_atom": 90}, "notes_on_the_results": {"notes": ["By their coarse meshes of k-points, the list's energies can be several meV off.", "Spins are parallel out to 4.17 Å, and opposed in all of the Np–Np pairs at 7.56 Å and in all at 7.87 Å. The spins form alternating (1 0 −1) layers, 6.3 Å apart.", "This is the lowest state found from 13 collinear starts. The list's distances and energies, per Np, are from rougher runs with fewer k-points, on the structure relaxed from parallel spins. With the full k-points, and relaxed only where that promised a gain, this state lies 1.4 meV per Np below parallel spins. Relaxing this order promised next to no gain, so its structure is the one to which the parallel start relaxed. The list leaves out further states, from −0.5 up."]}}